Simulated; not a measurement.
{"formula": "Sc6AlSb2", "space_group": "P-62m", "property": "Mössbauer parameters", "of": {"nucleus": "121Sb"}, "method": {"name": "r²SCAN", "program": "dft", "known_error": "In our tests its isomer shifts missed 16 measured ones by 0.5 mm/s on average, and its quadrupole couplings missed 83 measured ones of various elements, three of them Sb's, by 10% in the median."}, "notes": ["The parameters are for atoms at rest. Velocities are for the γ ray of 37.13 keV. The coupling is eQVzz, for the ground level's tabulated quadrupole moment Q of −543 mb (Stone, IAEA, INDC(NDS)-0833, 2021).", "The hyperfine field rests on the calculated magnetic order, leaves out its orbital and dipolar parts, and isn't given as a value. At Sb in Pd₂MnSb it was 15% too large (Phys. Rev. C 13, OSTI 7362589).", "The isomer shift is against InSb, from the density at the nucleus by a straight line that is fitted to the measured shifts of 16 sites. In our tests that line put InSb itself at +0.47 mm/s, and not at zero. How well it ranks similar crystals hasn't been tested.", "Spin–orbit coupling is left out, which can move the gradients at and beside Sb. In our tests it moved some heavy elements' by next to nothing, and Bi's in Bi₂Se₃ by over half.", "The gradients are those of the magnetic state, whose order, uneven filling of the orbitals or slight distortion can give a site a gradient or an asymmetry that the structure's symmetry forbids.", "The remaining notes are on the crystal's structure and ground state.", "r²SCAN can give a metal moments that are too large, or that the real one lacks, and can choose the wrong order."], "structure": {"cell": {"a": 7.587, "c": 4.208}, "sites": [["Sc", "3f", 0.4058, 0, 0], ["Sc", "3g", 0.7581, 0, 0.5], ["Al", "1a", 0, 0, 0], ["Sb", "2d", "1/3", "2/3", 0.5]], "relaxed_in": "r²SCAN", "starting_structure": "a calculated one from the Alexandria database"}, "values": {"sites": {"Sb": {"isomer_shift_mm_per_s": 1.89, "quadrupole_coupling_mm_per_s": -1.2, "Vzz_1e21_V_per_m2": 2.75, "asymmetry": 0, "Vzz_axis": "along c", "contact_hyperfine_field_T": null}}}, "ground_state": {"method": "r²SCAN", "program": "dft", "energy_above_hull_meV_per_atom": 28, "magnetic_order": "ferromagnetic"}, "notes_on_the_results": {"notes": ["At Sb the calculation gives a contact hyperfine field of −3.1 T, counted as positive along the crystal's net spin moment.", "By Löwdin's projections, Sb's valence shell holds 1.57 s and 4.16 p electrons, of which the p orbital along the axis of Vzz holds 1.38 electrons, and the two across it 1.39 each on average. These counts move charge from anions to cations, so they compare only between sites with like neighbours, and to about 0.03 electron. In our tests an imbalance of under 0.2 electron followed the gradient poorly. In a few test crystals an s electron was worth about −19 mm/s of shift, and a p electron +1."]}, "run_times": {"this_property": ["r²SCAN single point with electric field gradients, 2 runs (9 atoms, spin-polarised): 46 s (1,215 k-points) and 99 s (2,420 k-points) on 16 vCPUs (AMD EPYC).", "r²SCAN single point (9 atoms, 576 k-points, spin-polarised): 2.4 min on 4 vCPUs (AMD EPYC).", "Together these used 48 vCPU-minutes."]}}